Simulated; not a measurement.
{"formula": "Ag2HfTi2S6", "space_group": "P-31m", "property": "altermagnetism and spin splitting", "method": {"name": "r²SCAN", "program": "dft", "known_error": "Its classing of a given order agreed with a second analysis for all 137 antiferromagnets in our tests, so it is as sure as the calculated order and structure."}, "notes": ["The values leave out spin–orbit coupling.", "The remaining notes are on the crystal's structure and ground state.", "r²SCAN can choose the wrong magnetic order, or give one to a crystal that really has none."], "caution": "The crystal's structure or ground state is in some doubt; see the notes after the results.", "values": {"is_altermagnet": false, "largest_spin_moment_within_a_sphere_μB": 0.63}, "structure": {"cell": {"a": 6.17, "c": 6.483}, "sites": [["Ag", "2c", "1/3", "2/3", 0], ["Hf", "1b", 0, 0, 0.5], ["Ti", "2d", "1/3", "2/3", 0.5], ["S", "6k", 0.3358, 0, 0.2779]], "relaxed_in": "r²SCAN", "starting_structure": "a calculated one from the Alexandria database"}, "ground_state": {"method": "r²SCAN", "program": "dft", "energy_above_hull_meV_per_atom": 65, "magnetic_order": "antiferromagnetic"}, "notes_on_the_results": {"notes": ["In the calculated order, spins are opposed in 1/3 of the Ti–Ti pairs at 3.56 Å. The real crystal's pattern can be another.", "It isn't an altermagnet, since a translation takes one spin's atoms to the other's, which makes the two spins' bands the same at every k-point. None of the orders that were searched is one.", "The remaining notes are on the crystal's structure and ground state.", "In its magnetic order, a distortion strains the crystal by up to 0.6% and shifts atoms by up to 0.10 Å, which is averaged out in the structure that is given.", "The ground state's band edges weren't searched for again with spin–orbit coupling, so its gap with that may be too wide.", "Calculated moments can open a gap as narrow as this crystal's in one that is really a metal, as r²SCAN's do in TaSe₂, though a real gap may also be wider."]}}